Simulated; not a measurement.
{"material": "amorphous AlLuO₃ on SiGe", "family": "amorphous insulators on silicon, germanium and other cubic channels", "design": {"channel": "SiGe", "host": "Lu", "guest": "Al", "share": 0.5, "nitrogen": 0}, "what": "one periodic stack of amorphous AlLuO₃ and SiGe(001), with two interfaces", "formula": "Al26Lu26Ge44O94Si44", "method": "A stack is periodic, with two abrupt interfaces on SiGe(001), and has no native oxide, interlayer, hydrogen or fixed charge. The insulator has just enough extra anions to take the electrons of the faces' cut bonds. The channel is an unstrained, ordered cell of eight atoms, and not a random alloy. The insulator was melted and quenched between the faces by the learned potential PET-MAD, with every mass set to 25 u, under restraints that keep the channel whole, its back bonds free of anions, the anions apart and the film unpolarised. Then r²SCAN relaxed it for up to about eight steps at one k-point, with the channel's inner planes held, and lined up the two sides by the potentials at their atoms. The insulator's edges are medians over 6 cells of the glass alone, which PET-MAD quenched and r²SCAN relaxed. They are from PBE0 with 1/ε∞ of exact exchange, in one snapshot of PET-MAD's zero-point and 300 K vibrations. The channel's edges are HSE06's at r²SCAN's lattice, with the valence edge raised as spin–orbit coupling raises r²SCAN's. The code is our DFT code, but for the channel's lattice and spin–orbit shift and the glass's ε∞, which are VASP's.", "check_against_measurements": {"summary": "This method failed its check, against internal photoemission from one group on 12 channels and photoemission from seven groups on silicon. Between channels, a change in the insulator's conduction edge over the channel's valence edge was 0.68 eV off (root mean square), where 0.5 was allowed and predicting no change gives 0.70. A change of insulator was 0.69 eV off for electrons, against 0.64, and 0.87 for holes, against 0.92. Without silica, both were about twice as far off as predicting no change. Against internal photoemission, the conduction edges of insulators other than silica lay 0.5 eV too low on silicon, on average, and 0.5 eV too high on germanium. Barriers for holes were 0.7 eV too high on average, and Al₂O₃'s and HfO₂'s on silicon 0.9 to 2.3 eV too high. Nine of the alloy channels weren't compared, SiGe among them. The channel's gap, which the barrier for electrons subtracts, is unchecked, as are the density, the permittivity and the bonds.", "properties": {}}, "caveats": ["The potential feels no long-range field, and it sets where the ions near the interface end up, and so the interface's dipole. Melting eight pairs again in r²SCAN moved their mean barriers by up to 0.7 eV, and the standard errors leave that out.", "A stack has a gap if r²SCAN gives it over 0.3 eV at its one k-point. The others are averaged in, and the mean is unsound if they are the majority.", "By our own rule, a cell is partly crystallised if its cations' strongest Bragg peak is over half a perfect crystal's. Glassy ones have 0.15 to 0.4 of it, and some lie between.", "The hybrid's gaps of these glasses can miss those of real films by about 2 eV either way. Silica's is 9.9 eV against a measured 8.9 (Afanas'ev and Stesmans, 2000)."], "this_stack": {"electron_barrier_ev": 2.767, "hole_barrier_ev": 2.749, "r2scan_gap_at_one_k_point_ev": 0.446}, "mean_of_all_stacks": {"electron_barrier_ev": 2.439, "hole_barrier_ev": 3.077, "percent_with_a_gap": 90.0}, "partly_crystallised": false, "strongest_bragg_peak_of_the_cations": 0.202, "mean_atom_of_the_channel_faces": {"bonds_to_insulator_anions": 2.0, "bonds_to_insulator_cations": 0.0, "bonds_along_the_face": 0.0, "share_with_under_four_bonds": 0.062}, "largest_force_left_ev_angstrom": 0.171, "quench_ps": 13.8, "structure_from_learned_potential": {"lattice_angstrom": [[11.106, 0.0, 0.0], [0.0, 11.106, 0.0], [0.0, 0.0, 31.154]], "sites_fractional": [["Si", 0.9835, 0.972, 0.4413], ["Ge", 0.2757, 0.2888, 0.4399], ["Si", 0.0198, 0.5247, 0.4492], ["Ge", 0.2431, 0.7255, 0.4479], ["Si", 0.5405, 0.0201, 0.446], ["Ge", 0.7543, 0.2249, 0.4445], ["Si", 0.5245, 0.448, 0.4709], ["Ge", 0.7502, 0.7574, 0.4527], ["Si", 0.1263, 0.3956, 0.3984], ["Ge", 0.3928, 0.1287, 0.4032], ["Si", 0.1278, 0.8662, 0.4015], ["Ge", 0.4028, 0.6104, 0.4056], ["Si", 0.6248, 0.3774, 0.4063], ["Ge", 0.8898, 0.1195, 0.3966], ["Si", 0.6297, 0.8731, 0.4001], ["Ge", 0.8789, 0.6334, 0.404], ["Si", 0.01, 0.2563, 0.3566], ["Ge", 0.2513, 0.0039, 0.3594], ["Si", 0.0038, 0.749, 0.3563], ["Ge", 0.2567, 0.5151, 0.3559], ["Si", 0.5084, 0.2557, 0.3574], ["Ge", 0.7492, 0.0007, 0.3552], ["Si", 0.5021, 0.7511, 0.3576], ["Ge", 0.7496, 0.5029, 0.3599], ["Si", 0.1223, 0.125, 0.3119], ["Ge", 0.3778, 0.375, 0.3119], ["Si", 0.1223, 0.625, 0.3119], ["Ge", 0.3778, 0.875, 0.3119], ["Si", 0.6223, 0.125, 0.3119], ["Ge", 0.8778, 0.375, 0.3119], ["Si", 0.6223, 0.625, 0.3119], ["Ge", 0.8778, 0.875, 0.3119], ["Si", 0.0027, 0.0, 0.2674], ["Ge", 0.2472, 0.25, 0.2674], ["Si", 0.0027, 0.5, 0.2674], ["Ge", 0.2472, 0.75, 0.2674], ["Si", 0.5027, 0.0, 0.2674], ["Ge", 0.7472, 0.25, 0.2674], ["Si", 0.5027, 0.5, 0.2674], ["Ge", 0.7472, 0.75, 0.2674], ["Si", 0.1223, 0.375, 0.2228], ["Ge", 0.3778, 0.125, 0.2228], ["Si", 0.1223, 0.875, 0.2228], ["Ge", 0.3778, 0.625, 0.2228], ["Si", 0.6223, 0.375, 0.2228], ["Ge", 0.8778, 0.125, 0.2228], ["Si", 0.6223, 0.875, 0.2228], ["Ge", 0.8778, 0.625, 0.2228], ["Si", 0.0027, 0.25, 0.1782], ["Ge", 0.2472, 0.0, 0.1782], ["Si", 0.0027, 0.75, 0.1782], ["Ge", 0.2472, 0.5, 0.1782], ["Si", 0.5027, 0.25, 0.1782], ["Ge", 0.7472, 0.0, 0.1782], ["Si", 0.5027, 0.75, 0.1782], ["Ge", 0.7472, 0.5, 0.1782], ["Si", 0.1223, 0.125, 0.1337], ["Ge", 0.3778, 0.375, 0.1337], ["Si", 0.1223, 0.625, 0.1337], ["Ge", 0.3778, 0.875, 0.1337], ["Si", 0.6223, 0.125, 0.1337], ["Ge", 0.8778, 0.375, 0.1337], ["Si", 0.6223, 0.625, 0.1337], ["Ge", 0.8778, 0.875, 0.1337], ["Si", 0.9981, 0.0049, 0.0893], ["Ge", 0.2447, 0.2502, 0.0879], ["Si", 0.9978, 0.5049, 0.0878], ["Ge", 0.2496, 0.7455, 0.0925], ["Si", 0.5065, 0.9989, 0.0893], ["Ge", 0.7454, 0.251, 0.0883], ["Si", 0.5074, 0.4957, 0.0892], ["Ge", 0.7493, 0.7484, 0.0854], ["Si", 0.1116, 0.3727, 0.0441], ["Ge", 0.3873, 0.1301, 0.0468], ["Si", 0.1227, 0.8726, 0.0522], ["Ge", 0.3797, 0.621, 0.0491], ["Si", 0.6256, 0.3779, 0.042], ["Ge", 0.8775, 0.1304, 0.0425], ["Si", 0.6189, 0.8737, 0.0412], ["Ge", 0.8811, 0.6294, 0.0375], ["Si", 0.9685, 0.2792, 0.996], ["Ge", 0.2634, 0.9842, 0.0111], ["Si", 0.048, 0.7388, 0.0006], ["Ge", 0.2395, 0.5064, 0.0045], ["Si", 0.5194, 0.2324, 0.9984], ["Ge", 0.733, 0.0215, 0.9971], ["Si", 0.4649, 0.7669, 0.0031], ["Ge", 0.7495, 0.5001, 0.9902], ["O", 0.1041, 0.1649, 0.8013], ["O", 0.6354, 0.2189, 0.693], ["O", 0.1966, 0.5403, 0.5761], ["Lu", 0.8173, 0.7496, 0.697], ["O", 0.5081, 0.1159, 0.838], ["Al", 0.8387, 0.589, 0.8819], ["O", 0.7076, 0.7227, 0.7576], ["Lu", 0.7801, 0.1113, 0.605], ["O", 0.9653, 0.7897, 0.556], ["O", 0.9823, 0.3327, 0.7404], ["Al", 0.4337, 0.1873, 0.7963], ["O", 0.6484, 0.1095, 0.4612], ["Al", 0.0182, 0.305, 0.7966], ["O", 0.5253, 0.7613, 0.5635], ["O", 0.482, 0.61, 0.8789], ["O", 0.8456, 0.2455, 0.4911], ["O", 0.8045, 0.6899, 0.9216], ["Al", 0.5533, 0.6152, 0.5434], ["O", 0.5146, 0.357, 0.8756], ["O", 0.9059, 0.5971, 0.737], ["O", 0.5024, 0.2172, 0.6187], ["O", 0.0503, 0.8189, 0.9577], ["O", 0.4877, 0.6894, 0.961], ["O", 0.3636, 0.8684, 0.9937], ["Lu", 0.4738, 0.9307, 0.8515], ["Lu", 0.8814, 0.3349, 0.8997], ["Al", 0.0492, 0.1041, 0.6661], ["Al", 0.7453, 0.0277, 0.894], ["Lu", 0.6408, 0.8538, 0.6155], ["Al", 0.336, 0.5292, 0.6102], ["O", 0.5461, 0.286, 0.7792], ["Lu", 0.5527, 0.3488, 0.5761], ["Lu", 0.2763, 0.3774, 0.5342], ["Lu", 0.3982, 0.8799, 0.5369], ["O", 0.6635, 0.6828, 0.6577], ["Lu", 0.397, 0.6338, 0.8137], ["O", 0.957, 0.4672, 0.4901], ["Lu", 0.0688, 0.6379, 0.7033], ["Al", 0.5842, 0.4947, 0.8666], ["O", 0.5581, 0.944, 0.73], ["O", 0.717, 0.9578, 0.5659], ["O", 0.8634, 0.9079, 0.7431], ["O", 0.9709, 0.5031, 0.8913], ["O", 0.7682, 0.4317, 0.773], ["O", 0.2187, 0.3051, 0.7434], ["Lu", 0.3321, 0.3698, 0.8992], ["Lu", 0.1895, 0.8529, 0.8924], ["O", 0.5965, 0.4582, 0.6375], ["O", 0.0963, 0.4719, 0.6762], ["O", 0.9338, 0.0777, 0.5654], ["Al", 0.5255, 0.4354, 0.7664], ["Lu", 0.9043, 0.8369, 0.9158], ["O", 0.8629, 0.3691, 0.9771], ["Al", 0.6513, 0.37, 0.6807], ["Lu", 0.8694, 0.9305, 0.5285], ["Al", 0.2024, 0.1508, 0.7552], ["O", 0.3515, 0.0953, 0.7592], ["O", 0.1042, 0.4341, 0.8072], ["O", 0.187, 0.7857, 0.6004], ["O", 0.1257, 0.9978, 0.6352], ["Al", 0.1901, 0.1197, 0.8476], ["O", 0.5276, 0.5874, 0.4873], ["Al", 0.2579, 0.396, 0.7978], ["Al", 0.87, 0.4417, 0.7299], ["O", 0.2982, 0.3793, 0.6197], ["Al", 0.1117, 0.342, 0.705], ["O", 0.9076, 0.2923, 0.8353], ["O", 0.7847, 0.1364, 0.7697], ["O", 0.3963, 0.2524, 0.5493], ["O", 0.0999, 0.0667, 0.721], ["O", 0.7411, 0.1872, 0.8861], ["Al", 0.3941, 0.6949, 0.9153], ["Lu", 0.3156, 0.1857, 0.6075], ["O", 0.2401, 0.7374, 0.8275], ["O", 0.6927, 0.5543, 0.5604], ["O", 0.8032, 0.4185, 0.6799], ["O", 0.2683, 0.9788, 0.8343], ["O", 0.3442, 0.8623, 0.6715], ["O", 0.4695, 0.9625, 0.4848], ["Lu", 0.9941, 0.8392, 0.6232], ["O", 0.6335, 0.0208, 0.6481], ["Al", 0.0202, 0.931, 0.7335], ["Al", 0.5397, 0.5888, 0.6758], ["O", 0.3805, 0.3977, 0.4696], ["O", 0.389, 0.6146, 0.6545], ["Lu", 0.7271, 0.2577, 0.8096], ["O", 0.015, 0.2246, 0.9495], ["Al", 0.5659, 0.7993, 0.7545], ["O", 0.0729, 0.8795, 0.7829], ["O", 0.0192, 0.7674, 0.8653], ["O", 0.5947, 0.9926, 0.9003], ["Lu", 0.0896, 0.4008, 0.6122], ["Lu", 0.124, 0.5892, 0.8605], ["Al", 0.3967, 0.9769, 0.717], ["O", 0.9302, 0.6575, 0.6467], ["O", 0.9233, 0.4467, 0.5832], ["O", 0.6266, 0.1393, 0.9801], ["O", 0.1248, 0.619, 0.4693], ["O", 0.6076, 0.3741, 0.5047], ["O", 0.8147, 0.8735, 0.6444], ["O", 0.2874, 0.488, 0.8484], ["O", 0.8917, 0.1029, 0.6657], ["O", 0.0873, 0.0333, 0.8858], ["Lu", 0.1268, 0.6954, 0.5445], ["Lu", 0.7911, 0.5371, 0.6216], ["O", 0.5904, 0.5329, 0.8086], ["Lu", 0.0233, 0.1928, 0.5197], ["O", 0.1426, 0.2639, 0.5675], ["O", 0.2801, 0.4508, 0.9555], ["O", 0.2622, 0.7786, 0.5028], ["O", 0.5759, 0.4724, 0.7157], ["Al", 0.3426, 0.728, 0.7032], ["O", 0.2311, 0.6556, 0.7311], ["O", 0.1838, 0.265, 0.4852], ["O", 0.3872, 0.0919, 0.6768], ["O", 0.7346, 0.2831, 0.5794], ["O", 0.1123, 0.2452, 0.6603], ["O", 0.4369, 0.5186, 0.5655], ["O", 0.377, 0.4762, 0.7733], ["O", 0.2371, 0.6672, 0.9103], ["O", 0.3804, 0.8472, 0.9001], ["O", 0.4893, 0.6931, 0.722], ["O", 0.8711, 0.8859, 0.4581], ["Al", 0.532, 0.1334, 0.6624], ["O", 0.5133, 0.7937, 0.8076], ["O", 0.2225, 0.2117, 0.8953], ["O", 0.3261, 0.8646, 0.7504], ["O", 0.3084, 0.2549, 0.8213], ["O", 0.4518, 0.264, 0.9542], ["O", 0.8236, 0.9324, 0.8603], ["O", 0.0298, 0.0246, 0.4868], ["Al", 0.2278, 0.8628, 0.7938], ["Al", 0.2578, 0.9089, 0.6267], ["Lu", 0.8959, 0.8272, 0.8113], ["Lu", 0.7482, 0.0548, 0.7128], ["Lu", 0.5532, 0.1824, 0.9017], ["O", 0.8262, 0.6479, 0.8286], ["O", 0.0324, 0.8254, 0.6927], ["O", 0.734, 0.4659, 0.8823], ["O", 0.8057, 0.9909, 0.9467], ["Al", 0.7395, 0.587, 0.7867], ["O", 0.1322, 0.6234, 0.9957], ["Al", 0.1273, 0.1269, 0.9287], ["O", 0.3424, 0.9882, 0.588], ["O", 0.2024, 0.0338, 0.9631], ["Lu", 0.8023, 0.4097, 0.5301]]}, "structure_after_r2scan": {"lattice_angstrom": [[11.106, 0.0, 0.0], [0.0, 11.106, 0.0], [0.0, 0.0, 31.154]], "sites_fractional": [["Si", 0.9771, 0.9638, 0.4424], ["Ge", 0.2628, 0.2784, 0.4397], ["Si", 0.0056, 0.5196, 0.4484], ["Ge", 0.2273, 0.7227, 0.4501], ["Si", 0.5305, 0.0125, 0.4463], ["Ge", 0.7445, 0.2163, 0.4455], ["Si", 0.5122, 0.4319, 0.4722], ["Ge", 0.7416, 0.7518, 0.4535], ["Si", 0.1167, 0.3883, 0.3997], ["Ge", 0.3855, 0.1243, 0.4041], ["Si", 0.1223, 0.8643, 0.4002], ["Ge", 0.3804, 0.6234, 0.4034], ["Si", 0.6188, 0.3733, 0.4058], ["Ge", 0.8853, 0.1153, 0.3972], ["Si", 0.6256, 0.8704, 0.4009], ["Ge", 0.8705, 0.6318, 0.4035], ["Si", 0.0051, 0.2517, 0.3563], ["Ge", 0.2496, 0.0009, 0.3589], ["Si", 0.999, 0.7437, 0.3562], ["Ge", 0.2492, 0.5052, 0.3566], ["Si", 0.5034, 0.2506, 0.3577], ["Ge", 0.7449, 0.9962, 0.3555], ["Si", 0.5027, 0.7506, 0.3574], ["Ge", 0.7463, 0.4988, 0.3593], ["Si", 0.1223, 0.125, 0.3119], ["Ge", 0.3778, 0.375, 0.3119], ["Si", 0.1223, 0.625, 0.3119], ["Ge", 0.3778, 0.875, 0.3119], ["Si", 0.6223, 0.125, 0.3119], ["Ge", 0.8778, 0.375, 0.3119], ["Si", 0.6223, 0.625, 0.3119], ["Ge", 0.8778, 0.875, 0.3119], ["Si", 0.0027, 0.0, 0.2674], ["Ge", 0.2472, 0.25, 0.2674], ["Si", 0.0027, 0.5, 0.2674], ["Ge", 0.2472, 0.75, 0.2674], ["Si", 0.5027, 0.0, 0.2674], ["Ge", 0.7472, 0.25, 0.2674], ["Si", 0.5027, 0.5, 0.2674], ["Ge", 0.7472, 0.75, 0.2674], ["Si", 0.1223, 0.375, 0.2228], ["Ge", 0.3778, 0.125, 0.2228], ["Si", 0.1223, 0.875, 0.2228], ["Ge", 0.3778, 0.625, 0.2228], ["Si", 0.6223, 0.375, 0.2228], ["Ge", 0.8778, 0.125, 0.2228], ["Si", 0.6223, 0.875, 0.2228], ["Ge", 0.8778, 0.625, 0.2228], ["Si", 0.0027, 0.25, 0.1782], ["Ge", 0.2472, 0.0, 0.1782], ["Si", 0.0027, 0.75, 0.1782], ["Ge", 0.2472, 0.5, 0.1782], ["Si", 0.5027, 0.25, 0.1782], ["Ge", 0.7472, 0.0, 0.1782], ["Si", 0.5027, 0.75, 0.1782], ["Ge", 0.7472, 0.5, 0.1782], ["Si", 0.1223, 0.125, 0.1337], ["Ge", 0.3778, 0.375, 0.1337], ["Si", 0.1223, 0.625, 0.1337], ["Ge", 0.3778, 0.875, 0.1337], ["Si", 0.6223, 0.125, 0.1337], ["Ge", 0.8778, 0.375, 0.1337], ["Si", 0.6223, 0.625, 0.1337], ["Ge", 0.8778, 0.875, 0.1337], ["Si", 0.9974, 0.0054, 0.0893], ["Ge", 0.245, 0.2506, 0.0882], ["Si", 0.003, 0.5006, 0.0867], ["Ge", 0.248, 0.7471, 0.094], ["Si", 0.5078, 0.9964, 0.0906], ["Ge", 0.7436, 0.256, 0.0859], ["Si", 0.5077, 0.4984, 0.0882], ["Ge", 0.7471, 0.7493, 0.0862], ["Si", 0.118, 0.37, 0.0399], ["Ge", 0.393, 0.1318, 0.0494], ["Si", 0.1267, 0.8763, 0.0528], ["Ge", 0.3829, 0.6318, 0.0505], ["Si", 0.6225, 0.3854, 0.0355], ["Ge", 0.8762, 0.1294, 0.0413], ["Si", 0.6128, 0.869, 0.0413], ["Ge", 0.893, 0.6407, 0.0405], ["Si", 0.9688, 0.2737, 0.9941], ["Ge", 0.2695, 0.9875, 0.0144], ["Si", 0.0563, 0.7426, 0.0018], ["Ge", 0.2511, 0.5135, 0.0064], ["Si", 0.5186, 0.2268, 0.9979], ["Ge", 0.727, 0.0132, 0.0002], ["Si", 0.4585, 0.7707, 0.9992], ["Ge", 0.7818, 0.5102, 0.9905], ["O", 0.08, 0.1199, 0.804], ["O", 0.613, 0.1798, 0.6943], ["O", 0.1783, 0.5117, 0.5761], ["Lu", 0.792, 0.7093, 0.7019], ["O", 0.4887, 0.0686, 0.838], ["Al", 0.8137, 0.5323, 0.8852], ["O", 0.6838, 0.6869, 0.7637], ["Lu", 0.7611, 0.0887, 0.6053], ["O", 0.9511, 0.7633, 0.5589], ["O", 0.9534, 0.2834, 0.7418], ["Al", 0.4125, 0.1387, 0.7959], ["O", 0.6394, 0.1018, 0.4613], ["Al", 0.9909, 0.2558, 0.7977], ["O", 0.5075, 0.7384, 0.5652], ["O", 0.449, 0.5505, 0.8837], ["O", 0.8369, 0.2373, 0.4913], ["O", 0.7932, 0.6014, 0.9386], ["Al", 0.5341, 0.5916, 0.5459], ["O", 0.4881, 0.3105, 0.8723], ["O", 0.8707, 0.5512, 0.7457], ["O", 0.4854, 0.1867, 0.6197], ["O", 0.0329, 0.8073, 0.9559], ["O", 0.477, 0.6817, 0.9599], ["O", 0.3623, 0.8769, 0.9884], ["Lu", 0.4449, 0.884, 0.8561], ["Lu", 0.8559, 0.2811, 0.8994], ["Al", 0.0257, 0.0653, 0.6678], ["Al", 0.7146, 0.9821, 0.8994], ["Lu", 0.6306, 0.8183, 0.6173], ["Al", 0.3171, 0.5028, 0.611], ["O", 0.5193, 0.2433, 0.7793], ["Lu", 0.5348, 0.3208, 0.5772], ["Lu", 0.2617, 0.3542, 0.535], ["Lu", 0.3901, 0.8663, 0.5379], ["O", 0.6433, 0.6453, 0.6606], ["Lu", 0.3674, 0.5895, 0.8171], ["O", 0.9373, 0.4681, 0.4893], ["Lu", 0.0404, 0.5916, 0.7109], ["Al", 0.5599, 0.4481, 0.8664], ["O", 0.5348, 0.9018, 0.7309], ["O", 0.7088, 0.9254, 0.5682], ["O", 0.8389, 0.8684, 0.7461], ["O", 0.9455, 0.4502, 0.8894], ["O", 0.7392, 0.3837, 0.777], ["O", 0.1924, 0.2621, 0.7443], ["Lu", 0.3233, 0.3567, 0.9044], ["Lu", 0.1585, 0.8068, 0.8893], ["O", 0.5736, 0.4239, 0.6394], ["O", 0.0611, 0.4291, 0.6798], ["O", 0.9131, 0.0621, 0.5644], ["Al", 0.5003, 0.3944, 0.7684], ["Lu", 0.8705, 0.7805, 0.9231], ["O", 0.8665, 0.3706, 0.9758], ["Al", 0.6233, 0.3318, 0.6827], ["Lu", 0.8614, 0.9068, 0.5306], ["Al", 0.1793, 0.1083, 0.7575], ["O", 0.3283, 0.0511, 0.7583], ["O", 0.0766, 0.387, 0.8065], ["O", 0.1694, 0.7494, 0.6029], ["O", 0.0968, 0.9535, 0.638], ["Al", 0.1811, 0.088, 0.849], ["O", 0.5135, 0.5701, 0.4889], ["Al", 0.2323, 0.3483, 0.7983], ["Al", 0.8407, 0.3935, 0.7337], ["O", 0.2795, 0.3538, 0.6215], ["Al", 0.0835, 0.2967, 0.7064], ["O", 0.8791, 0.2429, 0.8359], ["O", 0.7535, 0.0889, 0.7706], ["O", 0.3783, 0.2259, 0.5501], ["O", 0.0735, 0.0263, 0.7232], ["O", 0.7122, 0.1396, 0.8877], ["Al", 0.3585, 0.6356, 0.9219], ["Lu", 0.2959, 0.1594, 0.6096], ["O", 0.2047, 0.6937, 0.8259], ["O", 0.6735, 0.5319, 0.5635], ["O", 0.7758, 0.3793, 0.6832], ["O", 0.2493, 0.9369, 0.835], ["O", 0.3232, 0.8266, 0.6718], ["O", 0.4624, 0.9495, 0.4849], ["Lu", 0.9738, 0.792, 0.6286], ["O", 0.6129, 0.9866, 0.6473], ["Al", 0.9958, 0.8903, 0.7375], ["Al", 0.5168, 0.5538, 0.6782], ["O", 0.3682, 0.3851, 0.4689], ["O", 0.3702, 0.5846, 0.6552], ["Lu", 0.6948, 0.2064, 0.8113], ["O", 0.9993, 0.209, 0.9472], ["Al", 0.5397, 0.7598, 0.7576], ["O", 0.0452, 0.8405, 0.7878], ["O", 0.9774, 0.7197, 0.8707], ["O", 0.563, 0.9516, 0.9063], ["Lu", 0.0727, 0.3727, 0.614], ["Lu", 0.0914, 0.542, 0.8573], ["Al", 0.3732, 0.937, 0.7165], ["O", 0.9062, 0.6152, 0.6531], ["O", 0.9082, 0.4237, 0.5842], ["O", 0.6227, 0.1304, 0.9794], ["O", 0.1124, 0.613, 0.468], ["O", 0.5936, 0.3542, 0.505], ["O", 0.7968, 0.8369, 0.651], ["O", 0.2558, 0.4401, 0.8489], ["O", 0.8684, 0.0722, 0.6658], ["O", 0.0877, 0.0054, 0.8903], ["Lu", 0.1128, 0.6708, 0.5458], ["Lu", 0.7692, 0.4977, 0.6256], ["O", 0.5655, 0.4934, 0.8103], ["Lu", 0.0096, 0.1742, 0.5207], ["O", 0.1278, 0.2393, 0.5682], ["O", 0.3235, 0.4866, 0.957], ["O", 0.2513, 0.7648, 0.505], ["O", 0.55, 0.4346, 0.7178], ["Al", 0.319, 0.6919, 0.7041], ["O", 0.2105, 0.6094, 0.7301], ["O", 0.168, 0.2521, 0.4841], ["O", 0.366, 0.0548, 0.6763], ["O", 0.7187, 0.2633, 0.5801], ["O", 0.0939, 0.2046, 0.6603], ["O", 0.4187, 0.4919, 0.566], ["O", 0.3517, 0.4336, 0.776], ["O", 0.1973, 0.618, 0.9074], ["O", 0.3452, 0.7874, 0.9003], ["O", 0.4661, 0.6554, 0.724], ["O", 0.8639, 0.8798, 0.4582], ["Al", 0.5104, 0.0972, 0.6625], ["O", 0.4807, 0.7523, 0.8102], ["O", 0.2188, 0.1903, 0.8969], ["O", 0.2974, 0.8231, 0.7494], ["O", 0.2831, 0.2026, 0.8191], ["O", 0.4392, 0.2491, 0.9553], ["O", 0.7894, 0.8765, 0.8684], ["O", 0.029, 0.008, 0.4878], ["Al", 0.2038, 0.8237, 0.7939], ["Al", 0.2356, 0.8762, 0.6279], ["Lu", 0.8614, 0.7862, 0.8145], ["Lu", 0.7251, 0.0111, 0.7119], ["Lu", 0.5221, 0.1419, 0.9027], ["O", 0.7895, 0.6053, 0.8357], ["O", 0.0106, 0.7794, 0.6986], ["O", 0.7047, 0.4169, 0.887], ["O", 0.7851, 0.9511, 0.9505], ["Al", 0.7196, 0.5439, 0.7886], ["O", 0.1436, 0.6301, 0.9951], ["Al", 0.1199, 0.1095, 0.9305], ["O", 0.3141, 0.9619, 0.5889], ["O", 0.1841, 0.0624, 0.9766], ["Lu", 0.789, 0.3961, 0.5316]]}, "definitions": "The barrier for holes is the channel's valence edge less the insulator's, and that for electrons is the insulator's conduction edge less the channel's. By our own rule, the glass's valence edge passes over one filled level for every 20 anions, which in oxides usually puts it 0.2 to 0.7 eV under the highest, and with nitrogen can put it further. Its conduction edge passes over up to as many empty levels that are spread over fewer than ten atoms.", "run_times": ["r²SCAN and HSE06 on the channel's crystal in our DFT code (8 atoms): 40 s on 16 vCPUs (AMD EPYC).", "melt, quench and vibrations of the glass with PET-MAD, 6 runs (110 atoms): 2,992 to 3,443 s each on 4 vCPUs (AMD EPYC).", "r²SCAN relaxation of the glass in our DFT code, 6 runs (110 atoms): 153 to 963 s each on 16 vCPUs (AMD EPYC, Intel Xeon).", "levels of the glass in our DFT code, once with HSE06 and twice with dielectric-dependent PBE0, 6 runs (110 atoms): 305 to 1,086 s each on 16 vCPUs (AMD EPYC, Intel Xeon).", "melt and quench of the insulator on the channel with PET-MAD, 10 runs (234 atoms): 744 to 1,373 s each on 16 vCPUs (AMD EPYC, Intel Xeon).", "r²SCAN relaxation of the stack in our DFT code, 10 runs (234 atoms): 183 to 507 s each on 16 vCPUs (AMD EPYC, Intel Xeon)."]}